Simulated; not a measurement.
{"series": "the passivants of one O vacancy (at O100, a vacancy of O) in a stack of amorphous SiO₂ on amorphous InGaZnO₄ (model 2), by the passivant", "what_changes": "the passivant", "about": "These values are gathered from the members' own records, and the series may have further members that aren't given here. A pair of members is compared in the methods that have both. The methods disagree on it if two put it in opposite orders, each by more than any stated margin, and it's otherwise too close to tell if one is within that margin. Signs are counted likewise. A percentage is null where the mean size is within the margin. Agreement between methods doesn't show that they're right.", "quantities": [{"quantity": "the binding energy against the free atoms or radicals, in eV, with the Fermi level at mid-gap in amorphous InGaZnO₄", "methods_and_checks": ["Plane-wave PAW DFT, with waves that fade out about a cutoff of 510 eV and end at 561, the one k-point (¼, ¼, ¼) and 0.01 eV of Gaussian smearing. The meta-GGA r²SCAN and the screened hybrid HSE06 each relaxed all the atoms, at a fixed lattice. The learned potential PET-MAD proposed the forms. Each defect is in its lowest held charge, and a group such as OH is whole unless a note says otherwise. A layer's band edges are calculated apart, in the same functional on a k-mesh, and lined up by the potential at its inner atoms. They are the bulk material's, and lack a thin layer's confinement, though a monolayer's are those of the lone sheet. A crystal's have r²SCAN's shift from spin–orbit coupling, which nothing else has, and a glass's lie in the tails of its bands. Against 10 measured activation energies of H₂'s reaction with dangling bonds and of the H's loss, with zero-point terms, HSE06 was 0.35 eV off on average (16% of their size). That missed our marks, but beat predicting no change between like cases. The others' mean misses were: HISS 0.36 eV (17%), r²SCAN 0.39 eV (18%). At the Si and Ge of a channel, its barriers counted from H₂ in the gas were on average 0.33 eV too low (21%), and its energies to free an H atom 0.48 eV too high (18%). Some of the measured barriers count from H₂ dissolved in the oxide, which could move that first error by 0.1 eV (6%) either way. Those are all in Si, SiGe, SiC or SiO₂, and no other material's, passivant's or step's energy was checked. r²SCAN's anharmonic X–H stretches were on average 2.6% from 12 measured ones, some of them on free surfaces. That failed our check, as it did no better between like cases than predicting no change. Against 10 measured levels of dangling bonds at Si and SiC under SiO₂, HSE06 was 0.58 eV off on average (28% of the gap). That failed our check, as it did no better between like cases than predicting no change. On Si its +1/0 levels were on average 0.31 eV too low (28%), and its 0/−1 levels 0.13 eV too high (12%). On SiC those of a C adatom over a second-layer C, which may not be the measured centre, were 2.01 eV too high (62%). Against 46 measured levels of main-group defects in bulk crystals, placed in the middle of such stacks' channels, HSE06 gave a value for 43, and was 0.13 eV off on average (7% of the gap). That missed our marks, but beat predicting no change between like cases. Against 24 measured levels of transition metals placed likewise, HSE06 was 0.18 eV off on average (13% of the gap). That passed our check. Against 9 measured levels in insulators, which are less surely assigned, HSE06 gave a value for 7, and was 0.54 eV off on average (8% of the insulator's calculated gap), mostly too low. That missed our marks, but beat predicting no change between like cases. Against 36 measured valence offsets at insulators, HSE06 was 0.73 eV off on average (36% of their size), mostly too low. That missed our marks, but beat predicting no change between like cases. HSE06's isotropic hyperfine couplings were a median of 22% from 9 measured ones. That missed our marks, but beat predicting no change between like cases. For amorphous SiO₂ on amorphous InGaZnO₄ (model 2), the HSE06 barrier for holes from amorphous InGaZnO₄ into amorphous SiO₂, as a mean over its interfaces, is 0.48 eV (30%) under one laboratory's measurement."], "members": [{"member": "2 F", "note": "At mid-gap HSE06 has the charge +2 when bare, and 0 with the passivant.", "HSE06": 6.58, "HISS": 6.65, "r²SCAN": 7.79}, {"member": "2 H", "note": "At mid-gap HSE06 has the charge +2 when bare, and +4 with the passivant. In HSE06's charge +4 the passivant has left the vacancy's neighbours, and bonds only to O101 and O74. That charge's energies and levels are those of the open vacancy with the passivant beside it. With the passivant: In charge 0 the atoms ended in different forms in HSE06 and r²SCAN, so part of their difference is one of structure.", "HSE06": 6.5, "HISS": 6.68, "r²SCAN": 5.8}, {"member": "F", "note": "At mid-gap HSE06 has the charge +2 when bare, and +1 with the passivant.", "HSE06": 4.71, "HISS": 4.81, "r²SCAN": 5.27}, {"member": "H", "note": "At mid-gap HSE06 has the charge +2 when bare, and +3 with the passivant. In HSE06's charge +3 the passivant has left the vacancy's neighbours, and bonds only to O101. That charge's energies and levels are those of the open vacancy with the passivant beside it. With the passivant: In HSE06 these atoms have left their sites in the clean stack, by up to 1.6 Å: in charge +1, H246. The energies and levels of such a charge include that rearrangement.", "HSE06": 3.11, "HISS": 3.14, "r²SCAN": 2.72}, {"member": "N", "note": "At mid-gap HSE06 has the charge +2 when bare, and +1 with the passivant. In HSE06's charge +5 the passivant has left the vacancy's neighbours, and bonds only to O198 and O240. The vacancy has itself moved or spread, so that charge's energies and levels include a rearrangement, which the bare defect's may lack. In HSE06's charge +4 the passivant has left the vacancy's neighbours, and bonds only to O198 and O240. The vacancy has itself moved or spread, so that charge's energies and levels include a rearrangement, which the bare defect's may lack. With the passivant: In HSE06 these atoms have left their sites in the clean stack, by up to 2.4 Å: in charge +5, +4 and +3, O198; in charge −1, In21 and O196. The energies and levels of such a charge include that rearrangement. With the passivant: In charge +1 and −1 the atoms ended in different forms in HSE06 and r²SCAN, so part of their difference is one of structure. With the passivant: In HSE06 the far atoms' potential fits the model of charge +5 and +4 poorly, so its correction is less sure. ", "HSE06": 1.7, "HISS": 1.34, "r²SCAN": 2.14}], "agreement": {"margin": 0.05, "all methods": {"on_each_member's_sign": {"agree": 5, "disagree": 0}, "on_each_pair's_order": {"agree": 9, "disagree": 0, "too_close_to_tell": 1}}, "HISS against HSE06": {"on_each_member's_sign": {"agree": 5, "disagree": 0}, "on_each_pair's_order": {"agree": 9, "disagree": 0, "too_close_to_tell": 1}, "mean_difference": 0.004, "mean_absolute_difference_as_percent_of_the_mean_size": 3.3, "mean_absolute_difference_in_changes_between_members_as_percent_of_their_mean_size": 8.7}, "r²SCAN against HSE06": {"on_each_member's_sign": {"agree": 5, "disagree": 0}, "on_each_pair's_order": {"agree": 10, "disagree": 0}, "mean_difference": 0.224, "mean_absolute_difference_as_percent_of_the_mean_size": 14.6, "mean_absolute_difference_in_changes_between_members_as_percent_of_their_mean_size": 36.3}}}, {"quantity": "the energy that passivation takes up, in eV, with atoms exchanged with their elements and the Fermi level at mid-gap in amorphous InGaZnO₄", "methods_and_checks": ["Plane-wave PAW DFT, with waves that fade out about a cutoff of 510 eV and end at 561, the one k-point (¼, ¼, ¼) and 0.01 eV of Gaussian smearing. The meta-GGA r²SCAN and the screened hybrid HSE06 each relaxed all the atoms, at a fixed lattice. The learned potential PET-MAD proposed the forms. Each defect is in its lowest held charge, and a group such as OH is whole unless a note says otherwise. A layer's band edges are calculated apart, in the same functional on a k-mesh, and lined up by the potential at its inner atoms. They are the bulk material's, and lack a thin layer's confinement, though a monolayer's are those of the lone sheet. A crystal's have r²SCAN's shift from spin–orbit coupling, which nothing else has, and a glass's lie in the tails of its bands. Against 10 measured activation energies of H₂'s reaction with dangling bonds and of the H's loss, with zero-point terms, HSE06 was 0.35 eV off on average (16% of their size). That missed our marks, but beat predicting no change between like cases. The others' mean misses were: HISS 0.36 eV (17%), r²SCAN 0.39 eV (18%). At the Si and Ge of a channel, its barriers counted from H₂ in the gas were on average 0.33 eV too low (21%), and its energies to free an H atom 0.48 eV too high (18%). Some of the measured barriers count from H₂ dissolved in the oxide, which could move that first error by 0.1 eV (6%) either way. Those are all in Si, SiGe, SiC or SiO₂, and no other material's, passivant's or step's energy was checked. r²SCAN's anharmonic X–H stretches were on average 2.6% from 12 measured ones, some of them on free surfaces. That failed our check, as it did no better between like cases than predicting no change. Against 10 measured levels of dangling bonds at Si and SiC under SiO₂, HSE06 was 0.58 eV off on average (28% of the gap). That failed our check, as it did no better between like cases than predicting no change. On Si its +1/0 levels were on average 0.31 eV too low (28%), and its 0/−1 levels 0.13 eV too high (12%). On SiC those of a C adatom over a second-layer C, which may not be the measured centre, were 2.01 eV too high (62%). Against 46 measured levels of main-group defects in bulk crystals, placed in the middle of such stacks' channels, HSE06 gave a value for 43, and was 0.13 eV off on average (7% of the gap). That missed our marks, but beat predicting no change between like cases. Against 24 measured levels of transition metals placed likewise, HSE06 was 0.18 eV off on average (13% of the gap). That passed our check. Against 9 measured levels in insulators, which are less surely assigned, HSE06 gave a value for 7, and was 0.54 eV off on average (8% of the insulator's calculated gap), mostly too low. That missed our marks, but beat predicting no change between like cases. Against 36 measured valence offsets at insulators, HSE06 was 0.73 eV off on average (36% of their size), mostly too low. That missed our marks, but beat predicting no change between like cases. HSE06's isotropic hyperfine couplings were a median of 22% from 9 measured ones. That missed our marks, but beat predicting no change between like cases. For amorphous SiO₂ on amorphous InGaZnO₄ (model 2), the HSE06 barrier for holes from amorphous InGaZnO₄ into amorphous SiO₂, as a mean over its interfaces, is 0.48 eV (30%) under one laboratory's measurement."], "members": [{"member": "2 F", "note": "At mid-gap HSE06 has the charge +2 when bare, and 0 with the passivant.", "HSE06": -5.02, "HISS": -5.36, "r²SCAN": -6.08}, {"member": "2 H", "note": "At mid-gap HSE06 has the charge +2 when bare, and +4 with the passivant. In HSE06's charge +4 the passivant has left the vacancy's neighbours, and bonds only to O101 and O74. That charge's energies and levels are those of the open vacancy with the passivant beside it. With the passivant: In charge 0 the atoms ended in different forms in HSE06 and r²SCAN, so part of their difference is one of structure.", "HSE06": -1.97, "HISS": -2.16, "r²SCAN": -1.13}, {"member": "F", "note": "At mid-gap HSE06 has the charge +2 when bare, and +1 with the passivant.", "HSE06": -3.94, "HISS": -4.16, "r²SCAN": -4.42}, {"member": "H", "note": "At mid-gap HSE06 has the charge +2 when bare, and +3 with the passivant. In HSE06's charge +3 the passivant has left the vacancy's neighbours, and bonds only to O101. That charge's energies and levels are those of the open vacancy with the passivant beside it. With the passivant: In HSE06 these atoms have left their sites in the clean stack, by up to 1.6 Å: in charge +1, H246. The energies and levels of such a charge include that rearrangement.", "HSE06": -0.84, "HISS": -0.88, "r²SCAN": -0.38}, {"member": "N", "note": "At mid-gap HSE06 has the charge +2 when bare, and +1 with the passivant. In HSE06's charge +5 the passivant has left the vacancy's neighbours, and bonds only to O198 and O240. The vacancy has itself moved or spread, so that charge's energies and levels include a rearrangement, which the bare defect's may lack. In HSE06's charge +4 the passivant has left the vacancy's neighbours, and bonds only to O198 and O240. The vacancy has itself moved or spread, so that charge's energies and levels include a rearrangement, which the bare defect's may lack. With the passivant: In HSE06 these atoms have left their sites in the clean stack, by up to 2.4 Å: in charge +5, +4 and +3, O198; in charge −1, In21 and O196. The energies and levels of such a charge include that rearrangement. With the passivant: In charge +1 and −1 the atoms ended in different forms in HSE06 and r²SCAN, so part of their difference is one of structure. With the passivant: In HSE06 the far atoms' potential fits the model of charge +5 and +4 poorly, so its correction is less sure. ", "HSE06": 3.21, "HISS": 3.34, "r²SCAN": 2.65}], "agreement": {"margin": 0.05, "all methods": {"on_each_member's_sign": {"agree": 5, "disagree": 0}, "on_each_pair's_order": {"agree": 10, "disagree": 0}}, "HISS against HSE06": {"on_each_member's_sign": {"agree": 5, "disagree": 0}, "on_each_pair's_order": {"agree": 10, "disagree": 0}, "mean_difference": -0.132, "mean_absolute_difference_as_percent_of_the_mean_size": 6.1, "mean_absolute_difference_in_changes_between_members_as_percent_of_their_mean_size": 5.7}, "r²SCAN against HSE06": {"on_each_member's_sign": {"agree": 5, "disagree": 0}, "on_each_pair's_order": {"agree": 10, "disagree": 0}, "mean_difference": -0.16, "mean_absolute_difference_as_percent_of_the_mean_size": 22.7, "mean_absolute_difference_in_changes_between_members_as_percent_of_their_mean_size": 24.6}}}, {"quantity": "the level +2/+1 with the passivant, in eV over the valence edge of amorphous InGaZnO₄", "methods_and_checks": ["Plane-wave PAW DFT, with waves that fade out about a cutoff of 510 eV and end at 561, the one k-point (¼, ¼, ¼) and 0.01 eV of Gaussian smearing. The meta-GGA r²SCAN and the screened hybrid HSE06 each relaxed all the atoms, at a fixed lattice. The learned potential PET-MAD proposed the forms. Each defect is in its lowest held charge, and a group such as OH is whole unless a note says otherwise. A layer's band edges are calculated apart, in the same functional on a k-mesh, and lined up by the potential at its inner atoms. They are the bulk material's, and lack a thin layer's confinement, though a monolayer's are those of the lone sheet. A crystal's have r²SCAN's shift from spin–orbit coupling, which nothing else has, and a glass's lie in the tails of its bands. Against 10 measured activation energies of H₂'s reaction with dangling bonds and of the H's loss, with zero-point terms, HSE06 was 0.35 eV off on average (16% of their size). That missed our marks, but beat predicting no change between like cases. The others' mean misses were: HISS 0.36 eV (17%), r²SCAN 0.39 eV (18%). At the Si and Ge of a channel, its barriers counted from H₂ in the gas were on average 0.33 eV too low (21%), and its energies to free an H atom 0.48 eV too high (18%). Some of the measured barriers count from H₂ dissolved in the oxide, which could move that first error by 0.1 eV (6%) either way. Those are all in Si, SiGe, SiC or SiO₂, and no other material's, passivant's or step's energy was checked. r²SCAN's anharmonic X–H stretches were on average 2.6% from 12 measured ones, some of them on free surfaces. That failed our check, as it did no better between like cases than predicting no change. Against 10 measured levels of dangling bonds at Si and SiC under SiO₂, HSE06 was 0.58 eV off on average (28% of the gap). That failed our check, as it did no better between like cases than predicting no change. On Si its +1/0 levels were on average 0.31 eV too low (28%), and its 0/−1 levels 0.13 eV too high (12%). On SiC those of a C adatom over a second-layer C, which may not be the measured centre, were 2.01 eV too high (62%). Against 46 measured levels of main-group defects in bulk crystals, placed in the middle of such stacks' channels, HSE06 gave a value for 43, and was 0.13 eV off on average (7% of the gap). That missed our marks, but beat predicting no change between like cases. Against 24 measured levels of transition metals placed likewise, HSE06 was 0.18 eV off on average (13% of the gap). That passed our check. Against 9 measured levels in insulators, which are less surely assigned, HSE06 gave a value for 7, and was 0.54 eV off on average (8% of the insulator's calculated gap), mostly too low. That missed our marks, but beat predicting no change between like cases. Against 36 measured valence offsets at insulators, HSE06 was 0.73 eV off on average (36% of their size), mostly too low. That missed our marks, but beat predicting no change between like cases. HSE06's isotropic hyperfine couplings were a median of 22% from 9 measured ones. That missed our marks, but beat predicting no change between like cases. For amorphous SiO₂ on amorphous InGaZnO₄ (model 2), the HSE06 barrier for holes from amorphous InGaZnO₄ into amorphous SiO₂, as a mean over its interfaces, is 0.48 eV (30%) under one laboratory's measurement."], "members": [{"member": "2 H", "note": "In HSE06 these two charges are never the lowest together. In HSE06's charge +4 the passivant has left the vacancy's neighbours, and bonds only to O101 and O74. That charge's energies and levels are those of the open vacancy with the passivant beside it. With the passivant: In charge 0 the atoms ended in different forms in HSE06 and r²SCAN, so part of their difference is one of structure.", "HSE06": 4.44, "HISS": 5.07, "TASK": 3.64, "r²SCAN": 3.33}, {"member": "N", "note": "In HSE06's charge +5 the passivant has left the vacancy's neighbours, and bonds only to O198 and O240. The vacancy has itself moved or spread, so that charge's energies and levels include a rearrangement, which the bare defect's may lack. In HSE06's charge +4 the passivant has left the vacancy's neighbours, and bonds only to O198 and O240. The vacancy has itself moved or spread, so that charge's energies and levels include a rearrangement, which the bare defect's may lack. With the passivant: In HSE06 these atoms have left their sites in the clean stack, by up to 2.4 Å: in charge +5, +4 and +3, O198; in charge −1, In21 and O196. The energies and levels of such a charge include that rearrangement. With the passivant: In charge +1 and −1 the atoms ended in different forms in HSE06 and r²SCAN, so part of their difference is one of structure. With the passivant: In HSE06 the far atoms' potential fits the model of charge +5 and +4 poorly, so its correction is less sure. ", "HSE06": 1.12, "HISS": 1.5, "TASK": 0.29, "r²SCAN": 0.24}], "agreement": {"margin": 0.05, "HISS against HSE06": {"on_each_member's_sign": {"agree": 2, "disagree": 0}, "on_each_pair's_order": {"agree": 1, "disagree": 0}, "mean_difference": 0.505, "mean_absolute_difference_as_percent_of_the_mean_size": 18.2, "mean_absolute_difference_in_changes_between_members_as_percent_of_their_mean_size": 7.5}, "TASK against HSE06": {"on_each_member's_sign": {"agree": 2, "disagree": 0}, "on_each_pair's_order": {"agree": 1, "disagree": 0}, "mean_difference": -0.815, "mean_absolute_difference_as_percent_of_the_mean_size": 29.3, "mean_absolute_difference_in_changes_between_members_as_percent_of_their_mean_size": 0.9}, "r²SCAN against HSE06": {"on_each_member's_sign": {"agree": 2, "disagree": 0}, "on_each_pair's_order": {"agree": 1, "disagree": 0}, "mean_difference": -0.995, "mean_absolute_difference_as_percent_of_the_mean_size": 35.8, "mean_absolute_difference_in_changes_between_members_as_percent_of_their_mean_size": 6.9}}}, {"quantity": "the level +1/0 with the passivant, in eV over the valence edge of amorphous InGaZnO₄", "methods_and_checks": ["Plane-wave PAW DFT, with waves that fade out about a cutoff of 510 eV and end at 561, the one k-point (¼, ¼, ¼) and 0.01 eV of Gaussian smearing. The meta-GGA r²SCAN and the screened hybrid HSE06 each relaxed all the atoms, at a fixed lattice. The learned potential PET-MAD proposed the forms. Each defect is in its lowest held charge, and a group such as OH is whole unless a note says otherwise. A layer's band edges are calculated apart, in the same functional on a k-mesh, and lined up by the potential at its inner atoms. They are the bulk material's, and lack a thin layer's confinement, though a monolayer's are those of the lone sheet. A crystal's have r²SCAN's shift from spin–orbit coupling, which nothing else has, and a glass's lie in the tails of its bands. Against 10 measured activation energies of H₂'s reaction with dangling bonds and of the H's loss, with zero-point terms, HSE06 was 0.35 eV off on average (16% of their size). That missed our marks, but beat predicting no change between like cases. The others' mean misses were: HISS 0.36 eV (17%), r²SCAN 0.39 eV (18%). At the Si and Ge of a channel, its barriers counted from H₂ in the gas were on average 0.33 eV too low (21%), and its energies to free an H atom 0.48 eV too high (18%). Some of the measured barriers count from H₂ dissolved in the oxide, which could move that first error by 0.1 eV (6%) either way. Those are all in Si, SiGe, SiC or SiO₂, and no other material's, passivant's or step's energy was checked. r²SCAN's anharmonic X–H stretches were on average 2.6% from 12 measured ones, some of them on free surfaces. That failed our check, as it did no better between like cases than predicting no change. Against 10 measured levels of dangling bonds at Si and SiC under SiO₂, HSE06 was 0.58 eV off on average (28% of the gap). That failed our check, as it did no better between like cases than predicting no change. On Si its +1/0 levels were on average 0.31 eV too low (28%), and its 0/−1 levels 0.13 eV too high (12%). On SiC those of a C adatom over a second-layer C, which may not be the measured centre, were 2.01 eV too high (62%). Against 46 measured levels of main-group defects in bulk crystals, placed in the middle of such stacks' channels, HSE06 gave a value for 43, and was 0.13 eV off on average (7% of the gap). That missed our marks, but beat predicting no change between like cases. Against 24 measured levels of transition metals placed likewise, HSE06 was 0.18 eV off on average (13% of the gap). That passed our check. Against 9 measured levels in insulators, which are less surely assigned, HSE06 gave a value for 7, and was 0.54 eV off on average (8% of the insulator's calculated gap), mostly too low. That missed our marks, but beat predicting no change between like cases. Against 36 measured valence offsets at insulators, HSE06 was 0.73 eV off on average (36% of their size), mostly too low. That missed our marks, but beat predicting no change between like cases. HSE06's isotropic hyperfine couplings were a median of 22% from 9 measured ones. That missed our marks, but beat predicting no change between like cases. For amorphous SiO₂ on amorphous InGaZnO₄ (model 2), the HSE06 barrier for holes from amorphous InGaZnO₄ into amorphous SiO₂, as a mean over its interfaces, is 0.48 eV (30%) under one laboratory's measurement."], "members": [{"member": "2 H", "note": "In HSE06 these two charges are never the lowest together. In HSE06's charge +4 the passivant has left the vacancy's neighbours, and bonds only to O101 and O74. That charge's energies and levels are those of the open vacancy with the passivant beside it. With the passivant: In charge 0 the atoms ended in different forms in HSE06 and r²SCAN, so part of their difference is one of structure.", "HSE06": 1.55, "HISS": 1.99, "TASK": 0.59, "r²SCAN": 0.81}, {"member": "N", "note": "In HSE06's charge +5 the passivant has left the vacancy's neighbours, and bonds only to O198 and O240. The vacancy has itself moved or spread, so that charge's energies and levels include a rearrangement, which the bare defect's may lack. In HSE06's charge +4 the passivant has left the vacancy's neighbours, and bonds only to O198 and O240. The vacancy has itself moved or spread, so that charge's energies and levels include a rearrangement, which the bare defect's may lack. With the passivant: In HSE06 these atoms have left their sites in the clean stack, by up to 2.4 Å: in charge +5, +4 and +3, O198; in charge −1, In21 and O196. The energies and levels of such a charge include that rearrangement. With the passivant: In charge +1 and −1 the atoms ended in different forms in HSE06 and r²SCAN, so part of their difference is one of structure. With the passivant: In HSE06 the far atoms' potential fits the model of charge +5 and +4 poorly, so its correction is less sure. ", "HSE06": 1.62, "HISS": 1.87, "TASK": 0.62, "r²SCAN": 0.59}], "agreement": {"margin": 0.05, "HISS against HSE06": {"on_each_member's_sign": {"agree": 2, "disagree": 0}, "on_each_pair's_order": {"agree": 0, "disagree": 1}, "mean_difference": 0.345, "mean_absolute_difference_as_percent_of_the_mean_size": 21.8, "mean_absolute_difference_in_changes_between_members_as_percent_of_their_mean_size": 271.4}, "TASK against HSE06": {"on_each_member's_sign": {"agree": 2, "disagree": 0}, "on_each_pair's_order": {"agree": 0, "disagree": 0, "too_close_to_tell": 1}, "mean_difference": -0.98, "mean_absolute_difference_as_percent_of_the_mean_size": 61.8, "mean_absolute_difference_in_changes_between_members_as_percent_of_their_mean_size": 57.1}, "r²SCAN against HSE06": {"on_each_member's_sign": {"agree": 2, "disagree": 0}, "on_each_pair's_order": {"agree": 0, "disagree": 1}, "mean_difference": -0.885, "mean_absolute_difference_as_percent_of_the_mean_size": 55.8, "mean_absolute_difference_in_changes_between_members_as_percent_of_their_mean_size": 414.3}}}]}